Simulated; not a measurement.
{"formula": "La2TeO6", "space_group": "P2_12_12_1", "property": "Bader charges", "method": {"name": "r²SCAN, with Bader's analysis of the density", "program": "our DFT code", "known_error": "In our tests on over 100 crystals, our DFT code's and VASP's mean charges of an element differed by 0.01 e in the median, and by about 0.3 e at most, in perchlorates, where our DFT code's match a calculation with all the electrons."}, "notes": ["A Bader charge is not an oxidation state: in a salt it's usually smaller, and in an alloy it also counts how the atoms share the space.", "Our own script averages the atoms' charges, and gives any maximum of the density on a bond between two like atoms of a non-metal or metalloid to those atoms.", "The values leave out spin–orbit coupling.", "The remaining notes are on the crystal's structure and ground state.", "The gap in r²SCAN is typically 20 to 30% too narrow, by our tests."], "caution": "The crystal's structure or ground state is in some doubt; see the notes after the results.", "values": {"mean_charges_e": {"La": 2.23, "Te": 3.41, "O": -1.31}, "mean_basin_volumes_Å3": {"La": 18.9, "Te": 8.6, "O": 15.0}}, "structure": {"cell": {"a": 5.527, "b": 9.481, "c": 10.396}, "sites": [["La", "4a", 0.0266, 0.1049, 0.4555], ["La", "4a", 0.0283, 0.2179, 0.8588], ["Te", "4a", 0.0407, 0.496, 0.3603], ["O", "4a", 0.0671, 0.8535, 0.0202], ["O", "4a", 0.1678, 0.9462, 0.2788], ["O", "4a", 0.176, 0.6341, 0.2472], ["O", "4a", 0.2018, 0.6371, 0.8252], ["O", "4a", 0.2157, 0.1115, 0.064], ["O", "4a", 0.2469, 0.5843, 0.491]], "relaxed_in": "r²SCAN", "starting_structure": "a calculated one from the Materials Project"}, "ground_state": {"method": "r²SCAN", "program": "our DFT code", "energy_above_hull_meV_per_atom": 0, "magnetic_order": "none"}, "notes_on_the_results": {"notes": ["The remaining notes are on the crystal's structure and ground state.", "Learned potentials relaxed some other structures of this formula and put them higher, and DFT didn't calculate them, so one may still be lower."]}, "run_times": {"this_property": ["Our DFT code, r²SCAN single point with Bader charges (36 atoms, 72 k-points): 35 s on 16 vCPUs (AMD EPYC)."]}}